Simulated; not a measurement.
{"formula": "C5H6ClNO5", "space_group": "P-1", "property": "refractive index and optical absorption", "method": {"name": "r²SCAN+rVV10 by independent particles, moved to HSE06's gap, without excitons, local fields, phonons or spin–orbit coupling", "program": "dft", "known_error": "In our tests on three crystals of molecules or rare-gas atoms the refractive index was 6 to 9% too high, partly because their relaxed cells are denser than the measured ones."}, "notes": ["Local fields, which are strong in a molecule or a molecular ion, would lower the index most along its bonds, and can halve the birefringence, though they hardly changed a carbonate's.", "The onsets rest on HSE06's gap, which is too narrow in such crystals, and leave out excitons, which lower a real edge and so take back much of that error, or reverse it. In our two tests, that gap lay 0.3 and 0.4 eV above the measured edge of absorption.", "Coordinates of k are in the reciprocal axes of the conventional cell.", "The remaining notes are on the crystal's structure and ground state.", "In a crystal of molecules, the gap in r²SCAN+rVV10 was typically 35 to 45% narrower than by G₀W₀ in our tests."], "structure": {"cell": {"a": 5.048, "b": 8.094, "c": 8.948, "alpha": 99.46, "beta": 93.11, "gamma": 104.77}, "sites": [["C", "2i", 0.0347, 0.2642, 0.0732], ["C", "2i", 0.0334, 0.7472, 0.6257], ["C", "2i", 0.1279, 0.6408, 0.852], ["C", "2i", 0.1594, 0.1651, 0.1499], ["C", "2i", 0.1605, 0.6442, 0.6984], ["H", "2i", 0.0631, 0.2645, 0.9543], ["H", "2i", 0.0548, 0.7603, 0.5085], ["H", "2i", 0.2013, 0.0842, 0.3513], ["H", "2i", 0.2306, 0.5648, 0.9121], ["H", "2i", 0.287, 0.0866, 0.0999], ["H", "2i", 0.3863, 0.4851, 0.6743], ["O", "2i", 0.2097, 0.8146, 0.2939], ["O", "2i", 0.3102, 0.5572, 0.6146], ["O", "2i", 0.3329, 0.1286, 0.5932], ["O", "2i", 0.4165, 0.0835, 0.8446], ["O", "2i", 0.4885, 0.6307, 0.2055], ["N", "2i", 0.1189, 0.1633, 0.2966], ["Cl", "2i", 0.4887, 0.8099, 0.2663]], "relaxed_in": "r²SCAN+rVV10", "starting_structure": "a measured one from the Crystallography Open Database"}, "values": {"refractive_index_at_long_wavelengths": 1.72, "electronic_permittivity": 2.96, "refractive_index_at_589_nm": 1.76, "refractive_index_at_589_nm_by_polarisation": {"at 52° from a": 1.54, "at 44° from c": 1.82, "at 46° from c": 1.91}, "birefringence_at_long_wavelengths": 0.326, "birefringence_at_589_nm": 0.374, "abbe_number": 24, "onset_of_direct_absorption_at_1_per_μm_eV": 4.14, "onset_above_band_gap_eV": 0.12, "onset_of_direct_absorption_at_10_per_μm_eV": 4.16, "direct_absorption_at_589_nm_per_μm": 0, "efficiency_of_an_ideal_solar_cell_0.5_μm_thick_by_direct_absorption_percent": 0.0}, "ground_state": {"method": "r²SCAN+rVV10", "program": "dft", "energy_above_hull_meV_per_atom": 628, "magnetic_order": "none"}, "notes_on_the_results": {"notes": ["Every transition is moved up by 0.86 eV, which makes the least direct gap 4.14 eV, as in HSE06. The band gap in HSE06 is 4.01 eV, and without phonons nothing is absorbed between the two.", "The transition across r²SCAN+rVV10's least direct gap, at the zone-boundary point k = (0, 0, 0.5), is allowed: its Kane energy 2|p|²/m is 1.07 eV, as a mean over polarisations.", "Some polarisation reaches 1 per μm at 4.14 eV, and at 4.79 eV all of them do, a spread of 0.66 eV. The first polarisation lies at 24° from c and the last at 37° from b, 71° apart.", "Up to 11 eV, the mean ε₂, smoothed by 0.1 eV, has 5 peaks, of which the lowest in energy and the most prominent are 1.9 at 4.5 eV, 3.3 at 5.9 eV, 2.1 at 7.4 eV and 3.1 at 9.6 eV.", "The remaining notes are on the crystal's structure and ground state.", "Its volume ends 9% smaller than in the measured structure from which it began. The calculation leaves out thermal and zero-point expansion."]}, "run_times": {"this_property": ["HSE06 single point with band energies (36 atoms, 16 k-points, bands at 4 k-points): 14 s on 16 vCPUs (AMD EPYC).", "r²SCAN+rVV10 single point with independent-particle optics (36 atoms, 60 k-points, 30-point k-mesh for the optics, 154 bands, k·p interpolation between the k-points): 27 s on 16 vCPUs (Intel Xeon).", "r²SCAN+rVV10 single point with independent-particle optics (36 atoms, 60 k-points, 1 k-point for the optics, 51 empty bands): 20 s on 16 vCPUs (AMD EPYC).", "Together these used 16 vCPU-minutes."]}}